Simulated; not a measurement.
{"formula": "Ba2NdNbO6", "space_group": "C2/m", "property": "large polarons", "method": {"name": "r²SCAN, by Fröhlich's model and Feynman's solution of it, from the band masses, the Born charges and the vibrations at Γ", "program": "our DFT code", "known_error": "In our tests on six simple semiconductors and halides, the electrons' coupling lay within 20% of the value that follows from measurements in five (listed by Devreese, arXiv:cond-mat/0004497) and was half of it in CuCl (whose measured phonon we took from memory), and holes, edges of d or f bands and compounds of Pb, Bi or Po weren't tested; none of those tests used our PAW files with 4f in the core."}, "notes": ["With 4f held in the core, the band edges are those of the other electrons, and the real crystal may have a 4f level between them.", "Masses are in electron masses, at the polar phonons' energy from each band edge, and α is the Fröhlich coupling. The model leaves out short-range forces, which can trap a carrier whatever its α.", "Here k is in the reciprocal vectors of the cell that is given.", "The remaining notes are on the crystal's structure and ground state.", "Nd is calculated as trivalent, with its 4f electrons held in the core, so their moment and levels are left out. Its PAW file is pslibrary's, regenerated with an added f projector that was set by agreement with VASP.", "The gap in r²SCAN is usually too narrow, but the 4f levels that are left out, above all Pr's and Tb's, can really lie inside a wide gap, and make the real one narrower still."], "caution": "Some of these results are doubtful; see the notes after them.", "structure": {"cell": {"a": 10.483, "b": 6.064, "c": 6.119, "beta": 125.28}, "sites": [["Ba", "4i", 0.2486, 0, 0.7434], ["Nd", "2a", 0, 0, 0], ["Nb", "2d", 0, 0.5, 0.5], ["O", "4i", 0.271, 0, 0.2061], ["O", "8j", 0.0351, 0.2678, 0.3072]], "relaxed_in": "r²SCAN", "starting_structure": "a measured one from the Crystallography Open Database"}, "values": {"electron_frohlich_coupling": 2.82, "electron_polaron_binding_meV": 191, "electron_polaron_mass_m_e": 1.6, "hole_frohlich_coupling": null, "hole_polaron_binding_meV": null, "hole_polaron_mass_m_e": null, "mean_longitudinal_polar_phonon_meV": 65}, "ground_state": {"method": "r²SCAN", "program": "our DFT code", "energy_above_hull_meV_per_atom": 0, "magnetic_order_without_4f_moments": "none"}, "notes_on_the_results": {"notes": ["ε∞ is 4.50 and ε₀ is 46.6, and 1/ε∞ − 1/ε₀, as a mean over directions, is 0.200. The longitudinal polar modes that screen most lie between 30 and 84 meV.", "Electrons, at the zone-boundary point k = (1, 0, 0): the conductivity mass is 0.72, and α uses ⟨√m⟩² = 0.91. Summed over the polar modes, α is 2.82, and with a mean phonon of 65 meV the length √(ħ/2mω) is 8.0 Å. The polaron is bound by 191 meV, and its mass is 1.6. With the band's anisotropy, the coupling is taken to add to the polaron's mass as α = 3.62 would in a round band. By direction and band, the masses run from about 0.48 to 7.1 or more, so one mass stands for them only roughly. Another valley at Γ, 0.07 eV further from the gap, is left out.", "Holes, at a point near k = (0.38, 0.38, −0.52): the conductivity mass is 3.8, and α uses ⟨√m⟩² = 4.9. Summed over the polar modes, α is 6.61, and with a mean phonon of 65 meV the length √(ħ/2mω) is 3.4 Å. The polaron is bound by 491 meV, and its mass is 190. With the band's anisotropy, the coupling is taken to add to the polaron's mass as α = 8.64 would in a round band. By direction and band, the masses run from about 2.1 to 26 or more, so one mass stands for them only roughly. The polaron's binding and mass are unsure, since so strongly coupled a carrier may well trap itself and hop, which a large polaron's model doesn't describe. None of these numbers for the holes counts as a value, since in r²SCAN another valley at a point near k = (0.04, 0, −0.39), or a flat stretch of the band, lies within 0.05 eV of their edge, and the model leaves that out."]}, "run_times": {"this_property": ["Our DFT code, r²SCAN DFPT Γ-point phonons, permittivity and Born charges with their ground state (10 atoms, 4×4×4 k-mesh, 4×4×4 k-mesh for the field's response in a reduced basis, 288-point k-mesh for the sum of the electric susceptibility): 4.6 min on 16 vCPUs (AMD EPYC).", "Our DFT code, r²SCAN single point with band energies, 8 runs (10 atoms, 4×4×4 k-mesh): from 8 s (bands at 22 k-points) to 14 s (bands at 105 k-points) on 4 vCPUs (AMD EPYC), summing to 83 s.", "Our DFT code, r²SCAN single point with band energies (10 atoms, 4×4×4 k-mesh, bands at 393 k-points): 8 s on 16 vCPUs (AMD EPYC).", "Together these used 81 vCPU-minutes."]}}